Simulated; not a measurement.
{"property": "formation energy and charge levels of a defect in a 2D semiconductor or insulator", "host": "monolayer MoS₂ (2H)", "formula": "MoS2", "defect": "Ni on a site of Mo beside an adatom of H", "symbol": "Ni_Mo–H_ad", "series": ["Atoms on a site of Mo, beside an adatom of H, in monolayer MoS₂, with what is put in changing", "Monolayers with Ni on the site of a cation beside H as an adatom, with the host changing"], "method": "Plane-wave PAW DFT in our DFT code, on a free-standing monolayer that repeats only in its plane, with no symmetry and no vibrations. r²SCAN+rVV10 made 108 rough relaxations in a cell of 48 sites at one k-point, from different sites, remade bonds, random moves and net spins, and from the lowest neutral shapes among 120 relaxations in the learned potential PET-MAD and in another. r²SCAN+rVV10 relaxed the lowest few at each charge in the main cell of 108 sites at Γ, and HSE06, which has no dispersion here, relaxed the lowest few of those, and each charge's shape at the next. r²SCAN+rVV10 also tried HSE06's lowest. rev-vdW-DF2 relaxed only r²SCAN+rVV10's lowest, or failing that HSE06's. Each of these three functionals has its own lattice, which is held. Forces were brought under 0.025 eV/Å. The charges from −2 to +2 were tried. The screened hybrid is a single point on HSE06's structure. It is r²SCAN with a share of exact exchange that follows the sheet's calculated screening, from 6% at short range to 100% at long range. Spin–orbit coupling is only in the values that name it, which are single points with any moment along the normal. Each listed charge's lowest state in the main cell was tested by our DFT code's search for lower electronic states. A charged cell is corrected to a lone defect by our own form of the dielectric-slab correction (after Komsa and others, Phys. Rev. X 4, 031044), with r²SCAN+rVV10's static polarisabilities and the far atoms' potentials.", "lab_check_and_known_error": "This kind missed its lab check for levels, sites and ionisation energies, and passed it for the type of doping. The levels were measured by tunnelling in Mo and W dichalcogenides on substrates, while these sheets are free, and are themselves uncertain by 0.1 to 0.35 eV. With spin–orbit shifts added, HSE06's one-electron levels missed 21 measured depths by 0.30 eV on average (14% of the gap, against a mark of 10%), mostly by being shallower, and ordered 87% of clearly different pairs rightly. Its charge transition levels missed 12 by 0.29 eV (15%), the screened hybrid's by 0.27 (14%), and both ordered only 55% rightly. HSE06 had the measured type of doping in 24 of 26 cases, and the site, shape or spin in 10 of 14, some of them measured on thicker crystals, and two hosts' ionisation energies missed by 3% on average. Before doubtful measurements were set aside those were 25 of 29, 10 of 15 and, for three hosts, 6%. No formation energy was checked against a measurement. In r²SCAN+rVV10, and mostly in Mo and W dichalcogenides, a cell about twice as large moved formation energies and levels by 0.02 eV on average (under 1% of the mean energy or gap), though a shallow carrier's can move by 0.2. In that functional VASP repeated 49 formation energies to 0.02 eV on average (0.7% of their mean size), and 99 levels to under 0.01 eV (0.3% of the gap). In 59 cases from across this kind, a search with three times the starts found an HSE06 state that was over 0.1 eV lower (4% of a typical gap) at 10 of 195 charges, by up to 0.85 eV, though at none in a Mo or W dichalcogenide.", "definitions": "A defect counts as named while its guests stay near their sites and no other atom leaves its own by most of a bond. Other defects of the same atoms, such as swaps, weren't searched in full. Charge transition levels are thermodynamic, between the lowest shapes and spins found at each charge, and include the weakly screened energy of charging a sheet in vacuum. Of the band gaps, only the screened hybrid's and G₀W₀'s have that energy too, so a level just beyond another method's edge (a negative depth) can be inside a free sheet's gap. The screened hybrid's depths can be a few tenths of an eV too large, as its gap is mostly wider than G₀W₀'s and lacks spin–orbit coupling. A substrate or a dielectric would narrow the gap, and make donors and acceptors shallower. A carrier spreads over the cell if its mean weight on the outer half of the atoms is over 60% of that on all. A charge that is only such a carrier isn't counted, and a method that doesn't hold a charge has no value for its levels. A defect that is positive at mid-gap acts as a donor, and one that is negative as an acceptor, while a neutral one may still be a deep trap. There two charges are given where a level lies within 0.1 eV, and a neutral defect's spread carrier counts as given up. The screening length is 2π times the in-plane polarisability. One-electron levels are Kohn–Sham eigenvalues above that method's valence band, aligned by the far atoms with no charge correction. They're among the ten bands on either side of the last filled one, less those that spread over the cell. Without spin or spin–orbit coupling each holds two electrons. HSE06's solid reservoirs have r²SCAN+rVV10's cells, which are scaled to its own minimum unless they hold layers, chains or molecules. In a limit that is rich in one of the host's elements, the monolayer sets the other's, and no further compound is considered. A method in which the monolayer is unstable against its elements has no such limits. Heights count from the bent sheet, and nearest atoms are in Å from the defect's middle, with z along the normal. Moments are Hirshfeld's. A small v is a vacancy.", "notes": ["The functionals differ over magnetic metals, and HSE06 suits them least, so formation energies from metallic Ni are less sure, though the levels don't rest on that. In HSE06, r²SCAN+rVV10 and rev-vdW-DF2 that metal has 0.9, 0.7 and 0.6 μB, and a cohesion of 3.4, 4.8 and 4.9 eV an atom.", "Ni_Mo–H_ad(+1) has another spin within 0.05 eV in HSE06, so its spin is undecided.", "Ni_Mo–H_ad(+1) has opposed moments in HSE06, which favours them, so it may be a broken-symmetry stand-in for the true spin state. Its largest moment is 0.5 μB there, and 0.4 in r²SCAN+rVV10.", "In HSE06 the level to the charge +2 lies well inside the valence band, and isn't listed."], "host_values": {"lattice_constants_Å": {"HSE06": [3.15], "r²SCAN+rVV10": [3.172], "rev-vdW-DF2": [3.17]}, "bonds_in_HSE06_Å": {"Mo–S": [2.39]}, "band_gap_eV": {"HSE06": 2.22, "screened hybrid": 2.75, "r²SCAN+rVV10": 1.77, "rev-vdW-DF2": 1.73, "r²SCAN+rVV10 with spin–orbit coupling": 1.73, "G₀W₀ from r²SCAN, on HSE06's structure": 2.49}, "valence_band_from_the_vacuum_eV": {"HSE06": -6.38, "screened hybrid": -6.66, "r²SCAN+rVV10": -6.16, "rev-vdW-DF2": -6.16, "r²SCAN+rVV10 with spin–orbit coupling": -6.12}, "static_screening_length_in_r²SCAN+rVV10_Å": 42.2, "formation_energy_eV_per_formula_unit": {"HSE06": -2.92, "r²SCAN+rVV10": -2.78, "rev-vdW-DF2": -2.68}}, "formation_energy_when_neutral_eV": {"from fcc Ni, H₂ gas and bcc Mo": {"HSE06": 4.31, "r²SCAN+rVV10": 4.02, "rev-vdW-DF2": 4.02}, "on the two limits": "They are lower bounds, since a guest's own compounds with the host's elements may form first, which can raise them by several eV.", "Mo-rich, with Ni from fcc Ni and H from H₂ gas": {"HSE06": 4.31, "r²SCAN+rVV10": 4.02, "rev-vdW-DF2": 4.02}, "S-rich, with Ni from fcc Ni and H from H₂ gas": {"HSE06": 1.39, "r²SCAN+rVV10": 1.25, "rev-vdW-DF2": 1.35}}, "energy_to_part_it_into_its_two_neutral_defects_eV": {"HSE06": 2.31, "r²SCAN+rVV10": 2.21, "rev-vdW-DF2": 2.18}, "charge_with_the_Fermi_level_at_mid_gap": {"HSE06": "0", "screened hybrid": "0", "r²SCAN+rVV10": "0", "rev-vdW-DF2": "0"}, "charges_stable_within_the_gap": {"HSE06": [1, 0, -1], "screened hybrid": [1, 0, -1]}, "charge_transition_levels": [{"transition": "(+1/0)", "from_the_vacuum_eV": {"HSE06": -5.8, "screened hybrid": -5.79, "r²SCAN+rVV10": -5.81, "rev-vdW-DF2": -5.9, "r²SCAN+rVV10 with spin–orbit coupling": -5.81}, "above_the_valence_band_eV": {"HSE06": 0.58, "screened hybrid": 0.87, "r²SCAN+rVV10": 0.35, "rev-vdW-DF2": 0.26, "r²SCAN+rVV10 with spin–orbit coupling": 0.32}, "below_the_conduction_band_eV": {"HSE06": 1.64, "screened hybrid": 1.88, "r²SCAN+rVV10": 1.42, "rev-vdW-DF2": 1.47, "r²SCAN+rVV10 with spin–orbit coupling": 1.41}}, {"transition": "(0/-1)", "from_the_vacuum_eV": {"HSE06": -4.93, "screened hybrid": -4.92, "r²SCAN+rVV10": -4.94, "rev-vdW-DF2": -4.98, "r²SCAN+rVV10 with spin–orbit coupling": -4.94}, "above_the_valence_band_eV": {"HSE06": 1.44, "screened hybrid": 1.74, "r²SCAN+rVV10": 1.22, "rev-vdW-DF2": 1.18, "r²SCAN+rVV10 with spin–orbit coupling": 1.19}, "below_the_conduction_band_eV": {"HSE06": 0.78, "screened hybrid": 1.02, "r²SCAN+rVV10": 0.55, "rev-vdW-DF2": 0.55, "r²SCAN+rVV10 with spin–orbit coupling": 0.54}}, {"transition": "(-1/-2)", "from_the_vacuum_eV": {"HSE06": -3.82, "screened hybrid": -3.75, "r²SCAN+rVV10": -3.78, "rev-vdW-DF2": -3.75, "r²SCAN+rVV10 with spin–orbit coupling": -3.78}, "above_the_valence_band_eV": {"HSE06": 2.56, "screened hybrid": 2.91, "r²SCAN+rVV10": 2.38, "rev-vdW-DF2": 2.41, "r²SCAN+rVV10 with spin–orbit coupling": 2.35}, "below_the_conduction_band_eV": {"HSE06": -0.34, "screened hybrid": -0.15, "r²SCAN+rVV10": -0.61, "rev-vdW-DF2": -0.68, "r²SCAN+rVV10 with spin–orbit coupling": -0.62}}], "agreement_of_the_methods": "HSE06, r²SCAN+rVV10 and rev-vdW-DF2 agree on the sign of the formation energy from the elements, and span 0.29 eV, or 7% of the largest. HSE06, screened hybrid, r²SCAN+rVV10 and rev-vdW-DF2 agree on its charge at mid-gap. From the vacuum, the 4 functionals' (+1/0) levels span 0.11 eV, or 5% of HSE06's gap. From the vacuum, the 4 functionals' (0/-1) levels span 0.06 eV, or 3% of HSE06's gap. From the vacuum, the 4 functionals' (-1/-2) levels span 0.07 eV, or 3% of HSE06's gap.", "states": [{"charge": 1, "method": "HSE06", "net_spin_μB": 0, "structure": "One Ni lies 0.20 Å along the normal and 0.54 Å sideways from a site of Mo, with 5 S at 2.20 (×2), 2.22 (×2) and 2.36 Å and 4 Mo at 2.76 (×2) and 3.26 (×2) Å. From it, that site's other neighbours are 1 S at 3.18 Å. One H lies 1.18 Å beyond the sheet's outer plane of atoms, leaning from its nearest atom, with 1 S at 1.35 Å. The Ni and the H are 4.51 Å apart.", "largest_moments_μB": ["Mo 0.45", "Mo -0.45", "Mo 0.33", "Mo -0.33"], "Bader_charges_e": ["Ni +0.52", "H +0.03"], "one_electron_levels_in_the_gap_eV": {"HSE06": ["0.15: up, filled, 63% on Mo, 33% on S", "1.28: up, empty, 63% on Mo, 33% on S", "1.41: up, empty, 47% on Mo, 36% on S, 16% on Ni", "2.06: up, empty, 49% on S, 29% on Ni, 23% on Mo", "0.16: down, filled, 63% on Mo, 33% on S", "1.28: down, empty, 63% on Mo, 33% on S", "1.41: down, empty, 47% on Mo, 36% on S, 16% on Ni", "2.06: down, empty, 49% on S, 29% on Ni, 23% on Mo"], "r²SCAN+rVV10 with spin–orbit coupling": ["0.16 (×2): filled", "0.76 (×2): empty", "0.93 (×2): empty", "1.27 (×2): empty"]}, "charge_correction_eV": 0.78, "nearest_atoms": ["Ni -1.46 0.84 -0.18", "H 1.46 -0.84 2.82", "S 0.68 -0.39 1.82", "S 0.40 -0.23 -1.13", "S -2.64 -0.36 -1.59", "S -1.01 2.46 -1.59", "S -2.53 -0.29 1.40", "S -1.01 2.34 1.40", "S 3.81 -0.34 1.65", "S 2.20 -3.13 1.65", "Mo -2.58 3.37 -0.07", "Mo -4.21 0.55 -0.07", "Mo 2.22 0.58 0.16", "Mo 0.61 -2.21 0.16", "Mo -2.59 -2.21 -0.01", "Mo 0.61 3.35 -0.01", "S -4.17 2.41 -1.60", "S -4.14 2.39 1.48", "S 2.16 2.45 1.61", "S -1.05 -3.10 1.61"], "next_states_found": [{"higher_by_eV": {"HSE06": 0.01}, "net_spin_μB": 2, "structure": "One Ni lies 0.20 Å along the normal and 0.52 Å sideways from a site of Mo, with 5 S at 2.20 (×2), 2.22 (×2) and 2.35 Å and 4 Mo at 2.77 (×2) and 3.26 (×2) Å. From it, that site's other neighbours are 1 S at 3.17 Å. One H lies 1.17 Å beyond the sheet's outer plane of atoms, leaning from its nearest atom, with 1 S at 1.35 Å. The Ni and the H are 4.50 Å apart."}, {"higher_by_eV": {"HSE06": 0.22}, "net_spin_μB": 2, "structure": "One Ni lies 0.21 Å along the normal and 0.53 Å sideways from a site of Mo, with 5 S at 2.19 (×2), 2.23 (×2) and 2.34 Å and 4 Mo at 2.77 (×2) and 3.26 (×2) Å. From it, that site's other neighbours are 1 S at 3.49 Å. One H lies 1.81 Å along the normal and 0.85 Å sideways from a site of Mo, with 1 S at 1.35 Å. The sheet bends by 0.1 Å across the cell. The Ni and the H are 2.49 Å apart."}]}, {"charge": 0, "method": "HSE06", "net_spin_μB": 1, "structure": "One Ni lies 0.20 Å along the normal and 0.56 Å sideways from a site of Mo, with 5 S at 2.20 (×2), 2.21 (×2) and 2.35 Å and 4 Mo at 2.74, 2.76, 3.22 and 3.33 Å. From it, that site's other neighbours are 1 S at 3.15 Å. One H lies 1.15 Å beyond the sheet's outer plane of atoms, leaning from its nearest atom, with 1 S at 1.35 Å. The Ni and the H are 4.50 Å apart.", "largest_moments_μB": ["Mo 0.39", "Mo 0.34", "Mo 0.13", "Mo -0.10", "S 0.09"], "Bader_charges_e": ["Ni +0.52", "H +0.01"], "one_electron_levels_in_the_gap_eV": {"HSE06": ["0.28: up, filled, 62% on Mo, 34% on S", "0.60: up, filled, 62% on Mo, 34% on S", "1.57: up, empty, 47% on Mo, 37% on S, 16% on Ni", "0.58: down, filled, 64% on Mo, 32% on S", "1.41: down, empty, 63% on Mo, 31% on S, 5% on Ni", "1.68: down, empty, 43% on Mo, 40% on S, 17% on Ni"], "r²SCAN+rVV10 with spin–orbit coupling": ["0.30: filled", "0.57 (×2): filled", "0.89: empty", "1.09: empty", "1.17: empty", "1.47 (×2): empty"]}, "nearest_atoms": ["Ni -1.48 0.81 -0.19", "H 1.48 -0.81 2.79", "S 0.69 -0.35 1.80", "S 0.41 -0.20 -1.15", "S -0.97 2.28 1.38", "S -0.96 2.43 -1.57", "S -2.65 -0.38 -1.61", "S -2.53 -0.31 1.40", "S 3.83 -0.32 1.64", "S 2.22 -3.10 1.64", "Mo -4.20 0.54 -0.08", "Mo -2.54 3.36 -0.07", "Mo 0.63 -2.18 0.14", "Mo 2.24 0.64 0.15", "Mo 0.69 3.33 0.00", "Mo -2.58 -2.21 -0.02", "S -4.13 2.41 -1.60", "S -4.11 2.38 1.47", "S 2.22 2.48 1.62", "S -1.02 -3.07 1.59"], "next_states_found": [{"higher_by_eV": {"HSE06": 0.1}, "net_spin_μB": 3, "structure": "One Ni lies 0.18 Å along the normal and 0.53 Å sideways from a site of Mo, with 5 S at 2.21 (×4) and 2.45 Å and 4 Mo at 2.78 (×2) and 3.24 (×2) Å. From it, that site's other neighbours are 1 S at 3.16 Å. One H lies 1.15 Å beyond the sheet's outer plane of atoms, leaning from its nearest atom, with 1 S at 1.35 Å. The Ni and the H are 4.50 Å apart."}, {"higher_by_eV": {"HSE06": 0.22}, "net_spin_μB": 1, "structure": "One Ni lies 0.20 Å along the normal and 0.56 Å sideways from a site of Mo, with 5 S at 2.19 (×2), 2.22 (×2) and 2.33 Å and 3 Mo at 2.74, 2.77 and 3.22 Å. From it, that site's other neighbours are 1 S at 3.46 Å. One H lies 1.78 Å along the normal and 0.81 Å sideways from a site of Mo, with 1 S at 1.35 Å. The sheet bends by 0.1 Å across the cell. The Ni and the H are 2.45 Å apart."}]}, {"charge": -1, "method": "HSE06", "net_spin_μB": 0, "structure": "One Ni lies 0.21 Å along the normal and 0.58 Å sideways from a site of Mo, with 5 S at 2.18 (×2), 2.20 (×2) and 2.31 Å and 4 Mo at 2.74 (×2) and 3.30 (×2) Å. From it, that site's other neighbours are 1 S at 3.14 Å. One H lies 1.13 Å beyond the sheet's outer plane of atoms, leaning from its nearest atom, with 1 S at 1.35 Å. The Ni and the H are 4.47 Å apart.", "Bader_charges_e": ["Ni +0.53", "H -0.02"], "one_electron_levels_in_the_gap_eV": {"HSE06": ["0.61: filled, 64% on Mo, 33% on S", "0.83: filled, 62% on Mo, 33% on S, 5% on Ni", "1.85: empty, 42% on Mo, 40% on S, 18% on Ni"], "r²SCAN+rVV10 with spin–orbit coupling": ["0.61 (×2): filled", "0.80 (×2): filled", "1.34 (×2): empty", "1.67 (×2): empty"]}, "charge_correction_eV": 0.73, "nearest_atoms": ["Ni -1.45 0.84 -0.20", "H 1.45 -0.84 2.76", "S 0.66 -0.38 1.77", "S 0.37 -0.22 -1.15", "S -0.94 2.44 -1.59", "S -2.59 -0.40 -1.59", "S -0.95 2.29 1.37", "S -2.46 -0.32 1.37", "S 2.21 -3.13 1.64", "S 3.82 -0.35 1.64", "Mo -2.52 3.36 -0.08", "Mo -4.17 0.51 -0.08", "Mo 0.60 -2.24 0.14", "Mo 2.24 0.60 0.14", "Mo 0.71 3.33 -0.01", "Mo -2.53 -2.28 -0.01", "S -4.11 2.37 -1.60", "S -4.08 2.36 1.46", "S 2.22 2.44 1.61", "S -1.01 -3.14 1.61"], "next_states_found": [{"higher_by_eV": {"HSE06": 0.14}, "net_spin_μB": 2, "structure": "One Ni lies 0.17 Å along the normal and 0.57 Å sideways from a site of Mo, with 5 S at 2.20 (×4) and 2.46 Å and 4 Mo at 2.74, 2.76, 3.21 and 3.33 Å. From it, that site's other neighbours are 1 S at 3.15 Å. One H lies 1.13 Å beyond the sheet's outer plane of atoms, leaning from its nearest atom, with 1 S at 1.35 Å. The Ni and the H are 4.49 Å apart."}, {"higher_by_eV": {"HSE06": 0.21}, "net_spin_μB": 0, "structure": "One Ni lies 0.21 Å along the normal and 0.58 Å sideways from a site of Mo, with 5 S at 2.18 (×2), 2.21 (×2) and 2.30 Å and 4 Mo at 2.74 (×2) and 3.30 (×2) Å. From it, that site's other neighbours are 1 S at 3.43 Å. One H lies 1.75 Å along the normal and 0.77 Å sideways from a site of Mo, with 1 S at 1.35 Å. The Ni and the H are 2.42 Å apart."}]}, {"charge": -2, "method": "HSE06", "net_spin_μB": 1, "structure": "One Ni lies 0.20 Å along the normal and 0.58 Å sideways from a site of Mo, with 5 S at 2.19 (×4) and 2.41 Å and 4 Mo at 2.75 (×2) and 3.29 (×2) Å. From it, that site's other neighbours are 1 S at 3.14 Å. One H lies 1.12 Å beyond the sheet's outer plane of atoms, leaning from its nearest atom, with 1 S at 1.35 Å. The Ni and the H are 4.48 Å apart.", "largest_moments_μB": ["Ni 0.50", "Mo 0.18", "Mo 0.18", "Mo -0.15", "Mo -0.14", "Mo 0.11", "Mo 0.11"], "Bader_charges_e": ["Ni +0.59", "H -0.03"], "one_electron_levels_in_the_gap_eV": {"HSE06": ["0.83: up, filled, 62% on Mo, 34% on S", "0.98: up, filled, 60% on Mo, 35% on S", "1.17: up, filled, 48% on Mo, 41% on S, 12% on Ni", "0.79: down, filled, 63% on Mo, 33% on S", "1.08: down, filled, 61% on Mo, 34% on S, 6% on Ni"], "r²SCAN+rVV10 with spin–orbit coupling": ["0.79: filled", "0.82: filled", "0.96: filled", "1.04: filled", "1.21: filled", "1.72: empty"]}, "charge_correction_eV": 2.99, "nearest_atoms": ["Ni -1.46 0.85 -0.20", "H 1.46 -0.85 2.74", "S 0.67 -0.39 1.74", "S 0.45 -0.26 -1.17", "S -0.96 2.45 -1.61", "S -2.60 -0.40 -1.61", "S -0.97 2.29 1.37", "S -2.47 -0.31 1.37", "S 2.23 -3.14 1.64", "S 3.84 -0.36 1.64", "Mo -2.57 3.36 -0.08", "Mo -4.20 0.55 -0.08", "Mo 0.64 -2.25 0.13", "Mo 2.27 0.57 0.13", "Mo -2.56 -2.25 -0.02", "Mo 0.67 3.35 -0.02", "S -4.14 2.39 -1.60", "S -4.11 2.38 1.47", "S -1.01 -3.11 1.59", "S 2.19 2.43 1.59"], "next_states_found": [{"higher_by_eV": {"HSE06": 0.1}, "net_spin_μB": 1, "structure": "One Ni lies 0.27 Å along the normal and 0.51 Å sideways from a site of Mo, with 5 S at 2.26 (×2), 2.28 and 2.35 (×2) Å and 4 Mo at 2.79 (×2) and 3.31 (×2) Å. From it, that site's other neighbours are 1 S at 3.11 Å. One H lies 1.11 Å beyond the sheet's outer plane of atoms, leaning from its nearest atom, with 1 S at 1.35 Å. The Ni and the H are 4.46 Å apart."}, {"higher_by_eV": {"HSE06": 0.16}, "net_spin_μB": 3, "structure": "One Ni lies 0.25 Å along the normal and 0.47 Å sideways from a site of Mo, with 5 S at 2.26, 2.30, 2.33, 2.35 and 2.38 Å and 3 Mo at 2.81, 2.85 and 3.16 Å. From it, that site's other neighbours are 1 S at 3.10 Å. One H lies 1.11 Å beyond the sheet's outer plane of atoms, leaning from its nearest atom, with 1 S at 1.35 Å. The Ni and the H are 4.44 Å apart."}]}], "lowest_neutral_shapes_of_the_search": [{"method": "r²SCAN+rVV10, roughly, in the small cell", "above_the_lowest_eV": 0.0, "net_spin_μB": 1, "structure": "One Ni lies 0.21 Å along the normal and 0.56 Å sideways from a site of Mo, with 5 S at 2.20 (×3), 2.22 and 2.33 Å and 3 Mo at 2.74, 2.78 and 3.23 Å. From it, that site's other neighbours are 1 S at 3.18 Å. One H lies 1.16 Å beyond the sheet's outer plane of atoms, leaning from its nearest atom, with 1 S at 1.35 Å. The Ni and the H are 4.54 Å apart."}, {"method": "r²SCAN+rVV10, roughly, in the small cell", "above_the_lowest_eV": 0.21, "net_spin_μB": 1, "structure": "One Ni lies 0.23 Å along the normal and 0.56 Å sideways from a site of Mo, with 5 S at 2.20 (×2), 2.23 (×2) and 2.32 Å and 3 Mo at 2.75, 2.78 and 3.23 Å. From it, that site's other neighbours are 1 S at 3.49 Å. One H lies 1.78 Å along the normal and 0.83 Å sideways from a site of Mo, with 1 S at 1.35 Å. The Ni and the H are 2.48 Å apart."}, {"method": "r²SCAN+rVV10, roughly, in the small cell", "above_the_lowest_eV": 1.19, "net_spin_μB": 5, "structure": "One Ni lies 0.14 Å sideways from a site of Mo, with 6 S at 2.36 (×2), 2.38 (×2) and 2.41 (×2) Å and 4 Mo at 3.09 (×2) and 3.21 (×2) Å. One H lies 1.20 Å beyond the sheet's outer plane of atoms, leaning from its nearest atom, with 1 S at 1.36 Å. The Ni and the H are 3.57 Å apart."}, {"method": "r²SCAN+rVV10, roughly, in the small cell", "above_the_lowest_eV": 1.43, "net_spin_μB": 1, "structure": "One Ni lies 0.23 Å along the normal and 0.54 Å sideways from a site of Mo, with 5 S at 2.16 (×2), 2.19, 2.24 and 2.36 Å and 3 Mo at 2.75, 2.87 and 3.17 Å. From it, that site's other neighbours are 1 S at 3.25 Å. One H lies 1.02 Å beyond the sheet's outer plane of atoms, leaning from its nearest atom, with 1 S at 1.36 Å. The Ni and the H are 3.13 Å apart."}], "run_times": ["r²SCAN+rVV10 single point in our DFT code (48 atoms): 16 s on 4 vCPUs (AMD EPYC).", "r²SCAN+rVV10 rough relaxations of the search, up to eight in turn, in our DFT code, 17 runs (49 atoms): 64 to 1,829 s each on 4 vCPUs (AMD EPYC 9755).", "relaxations with a learned potential, and not DFT (49 atoms): 7 s on one shared H100.", "relaxations with the learned potential PET-MAD, and not DFT (49 atoms): 137 s on 16 vCPUs (AMD EPYC).", "r²SCAN+rVV10 single point in our DFT code, 7 runs (108 to 109 atoms): 28 to 140 s each on 16 vCPUs (AMD EPYC, AMD EPYC 9755, Intel Xeon 6975P-C).", "r²SCAN+rVV10 relaxation in our DFT code, 18 runs (109 atoms): 104 to 392 s each on 16 vCPUs (AMD EPYC 9755, Intel Xeon 6975P-C).", "HSE06 single point in our DFT code (108 atoms): 13 s on one H200.", "HSE06 relaxation in our DFT code, 22 runs (109 atoms): 14 to 44 s each on one H100.", "HSE06 search for a lower electronic state in our DFT code, 5 runs (109 atoms): 59 to 79 s each on one H100.", "r²SCAN+rVV10 search for a lower electronic state in our DFT code, 6 runs (109 atoms): 526 to 1,252 s each on 16 vCPUs (AMD EPYC 9755, Intel Xeon 6975P-C).", "screened hybrid single point in our DFT code (108 atoms): 24 s on one H200.", "screened hybrid single point with a search for a lower electronic state in our DFT code, 5 runs (109 atoms): 51 to 118 s each on one H100.", "rev-vdW-DF2 single point in our DFT code (108 atoms): 30 s on 16 vCPUs (AMD EPYC).", "rev-vdW-DF2 relaxation with a search for a lower electronic state in our DFT code, 5 runs (109 atoms): 116 to 447 s each on 16 vCPUs (AMD EPYC 9755, Intel Xeon 6975P-C, Intel Xeon Platinum 8488C).", "r²SCAN+rVV10 spin–orbit single point in our DFT code (108 atoms): 11 s on one H200.", "r²SCAN+rVV10 spin–orbit single point with a search for a lower electronic state in our DFT code, 5 runs (109 atoms): 20 to 40 s each on one H100."]}